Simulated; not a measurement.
{"formula": "RbLi6(BO3)2F", "space_group": "Pnma", "property": "spin–orbit splittings at the band edges", "method": {"name": "r²SCAN with spin–orbit coupling", "program": "dft", "known_error": "In our tests on 11 semiconductors with no atom heavier than tellurium, r²SCAN's split-off energies were typically 5% under the measured ones (in Carrier and Wei, arXiv:cond-mat/0403409), while its gaps are usually too narrow, and its spin splittings have had only one test against measurement (Sakano et al., arXiv:1205.3005)."}, "notes": ["The bands, and so the gap, were made self-consistent with spin–orbit coupling, with no atom moved.", "The crystal has an inversion, which with time reversal keeps every level twofold, so no band's spins are split.", "Coordinates of k are in the reciprocal axes of the conventional cell.", "The remaining notes are on the crystal's structure and ground state.", "The gap in r²SCAN is typically 20 to 30% too narrow, by our tests."], "values": {"r²SCAN_gap_without_the_coupling_eV": 5.12, "r²SCAN_gap_with_the_coupling_eV": 5.12, "valence_top_at": "near k = (0, 0, 0.42)", "conduction_bottom_at": "Γ", "valence_spin_splitting_meV": 0, "valence_spin_splitting_coefficient_α_eV_Å": 0, "conduction_spin_splitting_meV": 0, "conduction_spin_splitting_coefficient_α_eV_Å": 0}, "structure": {"cell": {"a": 8.427, "b": 15.972, "c": 5.08}, "sites": [["Rb", "4c", 0.1245, 0.25, 0.1127], ["Li", "8d", 0.0729, 0.0579, 0.8636], ["Li", "8d", 0.2001, 0.0372, 0.2981], ["Li", "8d", 0.2135, 0.6391, 0.1176], ["B", "8d", 0.0704, 0.587, 0.5946], ["O", "8d", 0.071, 0.1055, 0.5229], ["O", "8d", 0.0776, 0.5713, 0.8642], ["O", "8d", 0.2096, 0.5773, 0.4518], ["F", "4c", 0.3171, 0.25, 0.5907]], "relaxed_in": "r²SCAN", "starting_structure": "a measured one from the Crystallography Open Database"}, "ground_state": {"method": "r²SCAN", "program": "dft", "energy_above_hull_meV_per_atom": 5, "magnetic_order": "none"}, "notes_on_the_results": {"notes": ["Without the coupling, neither edge is a threefold level that lies clear of the other bands, so no split-off energy is given."]}, "run_times": {"this_property": ["r²SCAN+SOC single point with band energies (64 atoms, 12 k-points, with a search for the band edges over many further k-points): 32 s on 16 vCPUs (AMD EPYC)."]}}